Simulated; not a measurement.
{"formula": "Ru2Si", "space_group": "Pnma", "property": "dilute substitutional solute", "of": {"solute": "Au"}, "method": {"name": "r²SCAN supercell, relaxed in a fixed cell and corrected for its strain", "program": "dft", "known_error": "In pure non-magnetic metals, plain r²SCAN missed 22 measured heats of solution by 0.13 eV on average and up to 0.5, 32 changes of volume by 0.6 Å³ and up to 3.8, with transition metals' the worst, and 18 bindings with a vacancy by 0.07 eV and up to 0.2, and all three heats at saturation were 0.3 to 0.7 eV too high; no compound was checked."}, "notes": ["One atom of Au took the place of one of Ru or Si in a supercell of 72 atoms that repeats every 9.9 Å, and the atoms were relaxed in the fixed cell. Each of three unlike sites was calculated.", "An element's sites are numbered in the order in which the structure lists them."], "structure": {"cell": {"a": 5.262, "b": 4.004, "c": 7.395}, "sites": [["Ru", "4c", 0.0142, 0.25, 0.2124], ["Ru", "4c", 0.1671, 0.25, 0.5651], ["Si", "4c", 0.2001, 0.25, 0.9022]], "relaxed_in": "r²SCAN", "starting_structure": "a calculated one from the Materials Project"}, "values": {"replaces": "Ru", "site": ["Ru", "4c", 0.1671, 0.25, 0.5651], "heat_of_solution_from_its_element_eV": 1.01, "chemical_potential_of_the_replaced_atom_for_that_heat_from_its_element_eV": 0.0, "heat_of_solution_at_saturation_eV": 1.01, "change_of_volume_Å3_per_solute_atom": 3.7}, "ground_state": {"method": "r²SCAN", "program": "dft", "energy_above_hull_meV_per_atom": 39, "magnetic_order": "none"}, "notes_on_the_results": {"notes": ["Its heat of solution on Ru2 is 1.01 eV, counted from fcc Au (space group Fm-3m). By these energies the host lies above a mixture of other phases, and so can't grow in equilibrium. The conditions that those would set stand in for its growth, with a chemical potential, counted from the element at 0 K, of 0.00 eV for Ru. The heat would be 1.07 eV on Ru1 and 2.43 eV on Si. None of the compounds of Au that were calculated would form first in that growth, so the heat at saturation is the same. The higher the heat at saturation, the less dissolves. The host lies 39 meV per atom above its competing phases of other formulas, and is taken as level with them for the chemical potentials, which is a convention: setting them by the host and some of those phases could move a heat by many times that much.", "With the Au on Ru2, relaxing moves the nearest atoms: 5 Si by 0.10 Å outwards on average; 8 Ru by between 0.05 Å inwards and 0.07 Å outwards. The Au ends 0.08 Å off the site, and as nearest neighbours has 5 Si at 2.54 to 3.00 Å and 8 Ru at 2.77 to 2.83 Å. By the cell's stress and the host's bulk modulus, each atom of Au would swell the crystal by 3.7 Å³, or 29% of a mean atom's volume. This state has no moments, and no run started with one on the solute.", "On Ru1 the Au would change the volume by +3.8 Å³, and has 5 Si at 2.57 to 2.95 Å and 8 Ru at 2.70 to 2.80 Å. On Si it would change the volume by +6.8 Å³, and has 10 Ru at 2.56 to 2.88 Å.", "No site between the atoms was calculated. Each cell was relaxed again after the Au had been pushed 0.3 Å off its place, so that no symmetry could hold it. That gained no more than 0.02 eV. A lower form may still have been missed. Zero-point motion and the entropy of vibrations are left out."]}, "run_times": {"this_property": ["Choice of a supercell: 2 s on 16 vCPUs (AMD EPYC).", "r²SCAN single point (12 atoms, 1,080 k-points): 53 s on 16 vCPUs (AMD EPYC).", "r²SCAN single point, 8 runs: from 41 s (12 atoms, 1,080 k-points) to 5.8 min (72 atoms, 180 k-points) on 16 vCPUs (AMD EPYC), summing to 24 min.", "r²SCAN relaxation in a fixed cell, 9 runs (72 atoms, 18 k-points): from 60 s (4 steps) to 1.8 min (6 steps) on 16 vCPUs (AMD EPYC), summing to 12 min.", "Together these used 9.8 vCPU-hours.", "Its runs, timed or not, include those on the perfect crystal, but not any shared ones behind its elements' energies and its competing phases."]}}